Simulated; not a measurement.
{"formula": "NbNi6Ge", "space_group": "P-6m2", "property": "optical response and colour of a metal", "method": {"name": "r²SCAN", "program": "dft", "known_error": "In our tests on 21 metals, its reflectance near 633 nm missed the measured one by 4 percentage points in the median, but by 19 to 28 in copper, TiN and AuAl₂, and in an earlier test by 38 in VN."}, "notes": ["The spectrum is that of independent particles, without local fields or spin–orbit coupling. The free electrons' damping isn't calculated, but taken as 0.1 eV. The transitions between bands are smeared by 0.1 eV, and their lifetimes, which would smooth peaks and dips, are left out.", "A reflectance is a flat surface's at normal incidence, and the colour is that of its mirror reflection in daylight. They and ε are means over polarisations. The film is free-standing and has that mean ε, and the sunlight is AM1.5G. The sphere is far smaller than the wavelength, and a value for a range is a mean over photon energy.", "The lowest plasmon is taken as the first energy at which ε₁ rises through zero with an ε₂ under 2, or under 5 if that zero is sharp. The strongest peak of energy loss can lie far higher. Over 8 eV ε₁ often grazes zero, so the plasmon can be many eV wide, and another zero could have counted. Its energy hasn't been tested against measurement."], "values": {"unscreened_plasma_energy_of_free_electrons_eV": 2.81, "least_unscreened_plasma_energy_over_polarisations_eV": 2.16, "polarisation_of_plasmon_and_onset": "along c", "lowest_plasmon_eV": 16.81, "interband_onset_eV": null, "reflectance_percent": {"450 nm": 61, "550 nm": 60, "633 nm": 63, "650 nm": 63}, "permittivity_at_633_nm": {"ε1": 1.6, "ε2": 40}, "interband_ε2": {"0.5 eV": 34, "0.75 eV": 51, "1 eV": 51, "1.25 eV": 30, "1.5 eV": 39, "2 eV": 39, "3 eV": 22, "5 eV": 9.2}, "colour_CIELAB": {"L*": 83, "a*": 1, "b*": 1, "C*": 1}, "sunlight_absorbed_by_an_opaque_piece_percent": 39, "daylight_through_a_10_nm_film_percent": 13, "width_of_hyperbolic_range_eV": 0.0, "absorption_of_a_small_sphere_in_water_um2_per_um3": {"400 to 700 nm": 9.3, "700 to 1350 nm": 3.1}, "mean_interband_ε2_from_800_to_2500_nm": 42}, "structure": {"cell": {"a": 5.069, "c": 4.15}, "sites": [["Nb", "1a", 0, 0, 0], ["Ni", "3j", 0.5011, 0.4989, 0], ["Ni", "3k", 0.828, 0.172, 0.5], ["Ge", "1d", "1/3", "2/3", 0.5]], "relaxed_in": "r²SCAN", "starting_structure": "a calculated one from the Alexandria database"}, "ground_state": {"method": "r²SCAN", "program": "dft", "energy_above_hull_meV_per_atom": 88, "magnetic_order": "none"}, "notes_on_the_results": {"notes": ["The free electrons' plasma energy is 2.81 eV (2.2 across c and 3.8 along c). The plasmon is given for light polarised along c, where the crystal conducts best. That polarisation's ε₁ first rises through zero at 0.48 eV, but with an ε₂ of 48 that is too damped to count as a plasmon. The lowest zero that is sharp, or has little loss, is the plasmon at 16.81 eV.", "Up to 8 eV, the mean ε₂ of the transitions between bands has local peaks of 59 at 0.9 eV and 42 at 1.8 eV. For light polarised along c, the ε₂ of the transitions between bands is already over 1 at 0.3 eV, the lowest energy that is looked at, so no onset is given. A clear window, in which it stays under 1 just above the plasmon, is looked for only where the plasmon lies under 5 eV.", "At 633 nm, depending on the polarisation, it reflects 66% across c and 57% along c, a contrast of 9 points.", "The absorption of a small sphere of it in water has no strong, clear peak between 0.5 and 5 eV, but rises to 58 μm² per μm³ by 5 eV. The sphere's plasmon needs ε₁ near −3.5 and a small ε₂.", "From 1.96 eV to 2.71 eV, ε₁ is negative for one polarisation and positive for another, and that is the widest of several such stretches. But to count as hyperbolic it has to be larger in size than ε₂ in both, and no such range is 0.05 eV wide. Within that stretch it comes nearest at 2.39 eV, where ε is −7.6 + 28i across c and 7.4 + 28i along c."]}, "run_times": {"this_property": ["r²SCAN single point with independent-particle optics (8 atoms, 891 k-points, 135 bands, k·p interpolation between the k-points): 2.2 min on 4 vCPUs (Intel Xeon)."]}}